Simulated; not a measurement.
{"formula": "Mn2P3O10", "space_group": "P-1", "property": "electric field gradients and quadrupole couplings", "method": {"name": "r²SCAN+U (U = 1.7 eV on Mn)", "program": "dft", "known_error": "In our tests on 74 crystals, none a known magnet or with a U, 83 quadrupole couplings lay typically 10% from the measured ones, but small ones can be far off, and in four salts with nearly degenerate d orbitals Fe's Mössbauer splittings were mostly 1.6 to 3 times too large."}, "notes": ["The gradients are for atoms at rest. Vzz is the tensor's principal value of largest size. A coupling is the size of eQVzz/h, for the isotope's tabulated quadrupole moment Q (Stone, IAEA, INDC(NDS)-0833, 2021). A site's number counts its element's sites in the structure's order.", "The gradients are those of the magnetic state, whose order, uneven filling of the orbitals or slight distortion can give a site a gradient or an asymmetry that the structure's symmetry forbids. Where it makes a site's atoms differ, the largest is given. An NQR line leaves out the hyperfine field of that order, which would split it.", "The remaining notes are on the crystal's structure and ground state.", "In our tests on oxides, the gap in r²SCAN with a U missed measured ones by 0.5 eV on average, and was about as often too wide as too narrow.", "r²SCAN+U can choose the wrong magnetic order, or give one to a crystal that really has none."], "caution": "Some of these results are doubtful; see the notes after them.", "values": {"sites": {"Mn1": {"Vzz_1e21_V_per_m2": 6.01, "asymmetry": 0.44, "Vzz_axis": "towards a neighbouring O", "isotope": "55Mn", "quadrupole_coupling_size_MHz": 48.0, "highest_NQR_line_MHz": 13.9}, "Mn2": {"Vzz_1e21_V_per_m2": 6.86, "asymmetry": 0.37, "Vzz_axis": "at 84° to its shortest bond (to O)", "isotope": "55Mn", "quadrupole_coupling_size_MHz": 54.7, "highest_NQR_line_MHz": 16.0}, "P1": {"Vzz_1e21_V_per_m2": 5.24, "asymmetry": 0.58}, "P2": {"Vzz_1e21_V_per_m2": -5.77, "asymmetry": 0.45}, "P3": {"Vzz_1e21_V_per_m2": 5.09, "asymmetry": 0.7}, "O1": {"Vzz_1e21_V_per_m2": 9.34, "asymmetry": 0.5, "isotope": "17O", "quadrupole_coupling_size_MHz": 5.78, "highest_NQR_line_MHz": 1.66}, "O2": {"Vzz_1e21_V_per_m2": 10.5, "asymmetry": 0.16, "isotope": "17O", "quadrupole_coupling_size_MHz": 6.52, "highest_NQR_line_MHz": 1.95}, "O3": {"Vzz_1e21_V_per_m2": 13.3, "asymmetry": 0.51, "isotope": "17O", "quadrupole_coupling_size_MHz": 8.23, "highest_NQR_line_MHz": 2.36}, "O4": {"Vzz_1e21_V_per_m2": 9.32, "asymmetry": 0.21, "isotope": "17O", "quadrupole_coupling_size_MHz": 5.77, "highest_NQR_line_MHz": 1.72}, "O5": {"Vzz_1e21_V_per_m2": -8.99, "asymmetry": 0.97, "isotope": "17O", "quadrupole_coupling_size_MHz": 5.56, "highest_NQR_line_MHz": 1.48}, "O6": {"Vzz_1e21_V_per_m2": -9.17, "asymmetry": 0.89, "isotope": "17O", "quadrupole_coupling_size_MHz": 5.68, "highest_NQR_line_MHz": 1.53}, "O7": {"Vzz_1e21_V_per_m2": 12.9, "asymmetry": 0.55, "isotope": "17O", "quadrupole_coupling_size_MHz": 7.99, "highest_NQR_line_MHz": 2.28}, "O8": {"Vzz_1e21_V_per_m2": 9.43, "asymmetry": 0.13, "isotope": "17O", "quadrupole_coupling_size_MHz": 5.84, "highest_NQR_line_MHz": 1.74}, "O9": {"Vzz_1e21_V_per_m2": 9.12, "asymmetry": 0.14, "isotope": "17O", "quadrupole_coupling_size_MHz": 5.64, "highest_NQR_line_MHz": 1.69}, "O10": {"Vzz_1e21_V_per_m2": 8.15, "asymmetry": 0.24, "isotope": "17O", "quadrupole_coupling_size_MHz": 5.05, "highest_NQR_line_MHz": 1.5}}}, "structure": {"cell": {"a": 7.787, "b": 8.437, "c": 8.474, "alpha": 62.84, "beta": 70.95, "gamma": 72.26}, "sites": [["Mn", "2i", 0.0164, 0.2117, 0.2359], ["Mn", "2i", 0.4801, 0.741, 0.7995], ["P", "2i", 0.1887, 0.1017, 0.5668], ["P", "2i", 0.2262, 0.1051, 0.8895], ["P", "2i", 0.2949, 0.4064, 0.906], ["O", "2i", 0.0272, 0.181, 0.4743], ["O", "2i", 0.0733, 0.1194, 0.0496], ["O", "2i", 0.1268, 0.1743, 0.7272], ["O", "2i", 0.1332, 0.5369, 0.8329], ["O", "2i", 0.207, 0.8918, 0.6629], ["O", "2i", 0.2466, 0.3024, 0.1183], ["O", "2i", 0.3501, 0.2515, 0.8278], ["O", "2i", 0.3507, 0.9268, 0.9137], ["O", "2i", 0.3686, 0.1577, 0.4551], ["O", "2i", 0.4667, 0.4794, 0.8586]], "relaxed_in": "r²SCAN+U (U = 1.7 eV on Mn)", "starting_structure": "a calculated one from the Alexandria database"}, "ground_state": {"method": "r²SCAN+U", "program": "dft", "energy_above_hull_meV_per_atom": 43, "magnetic_order": "ferromagnetic"}, "notes_on_the_results": {"notes": ["By Löwdin's projections, Mn1's d orbitals hold 4.95 electrons, and dxy + dx²−y² − (dxz + dyz)/2 − dz² is +0.35, with z along the axis of Vzz; Mn2's d orbitals hold 5.17 electrons, and dxy + dx²−y² − (dxz + dyz)/2 − dz² is +0.04, with z along the axis of Vzz. These counts move charge from anions to cations, so they compare only between sites with like neighbours, and to about 0.03 electron. A positive imbalance makes Vzz more positive, but uneven p orbitals, which aren't counted, often outweigh it.", "Where the asymmetry is near 1, Vzz's sign and axis say little.", "The remaining notes are on the crystal's structure and ground state.", "The crystal's relaxation began in space group C2/c with 30 atoms in the primitive cell, and didn't keep that symmetry.", "The electrons with a U may settle in several states, and this is the lowest that a search found in this cell."]}, "run_times": {"this_property": ["r²SCAN+U single point with electric field gradients (60 atoms, 120 k-points, spin-polarised): 4.8 min on 32 vCPUs (AMD EPYC).", "r²SCAN+U single point (60 atoms, 120 k-points, spin-polarised): 6.0 min on 32 vCPUs (AMD EPYC).", "Together these used 5.8 vCPU-hours."]}}